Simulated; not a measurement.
{"formula": "CrTiV2O6", "space_group": "R3", "property": "refractive index and optical absorption", "method": {"name": "r²SCAN+U by independent particles, moved to HSE06's gap, without excitons, local fields, phonons or spin–orbit coupling", "program": "dft", "known_error": "We have no test on magnets, and in our tests on 54 other crystals with direct gaps over 1.2 eV, it missed the refractive index measured below the gap by 3% on average."}, "notes": ["HSE06 can hold up moments and open a false gap in a compound that is really a metal, as many with one d electron or a mixed valence are.", "The onsets share the error of HSE06's gap. In our tests on 44 magnetic insulators of 3d metals, HSE06 missed the measured gap, mostly an edge of absorption, by 0.7 eV on average, and was usually too wide.", "The remaining notes are on the crystal's structure and ground state.", "In our tests on oxides, the gap in r²SCAN with a U missed measured ones by 0.5 eV on average, and was about as often too wide as too narrow.", "r²SCAN+U can choose the wrong magnetic order, or give one to a crystal that really has none."], "caution": "Some of these results are doubtful; see the notes after them.", "structure": {"cell": {"a": 5.036, "c": 13.861}, "sites": [["Cr", "3a", 0, 0, 0], ["Ti", "3a", 0, 0, 0.4971], ["V", "3a", 0, 0, 0.1991], ["V", "3a", 0, 0, 0.6944], ["O", "9b", 0.0094, 0.6924, 0.5951], ["O", "9b", 0.0195, 0.3731, 0.7651]], "relaxed_in": "r²SCAN+U (U = 1 eV on Cr, 1.4 eV on Ti and 1 eV on V)", "starting_structure": "a calculated one from the Alexandria database"}, "values": {"refractive_index_at_long_wavelengths": 2.76, "electronic_permittivity": 7.62, "refractive_index_at_589_nm": 3.29, "refractive_index_at_589_nm_by_polarisation": {"across c": 3.0, "along c": 3.82}, "birefringence_at_long_wavelengths": 0.121, "birefringence_at_589_nm": 0.822, "abbe_number": null, "onset_of_direct_absorption_at_1_per_μm_eV": 1.62, "onset_above_band_gap_eV": 0.21, "onset_of_direct_absorption_at_10_per_μm_eV": 1.65, "direct_absorption_at_589_nm_per_μm": 6.1, "efficiency_of_an_ideal_solar_cell_0.5_μm_thick_by_direct_absorption_percent": 25.2}, "ground_state": {"method": "r²SCAN+U", "program": "dft", "energy_above_hull_meV_per_atom": 14, "magnetic_order": "antiferromagnetic"}, "notes_on_the_results": {"notes": ["Every transition is moved up by 0.85 eV, which makes the least direct gap 1.62 eV, as in HSE06. The band gap in HSE06 is 1.41 eV, and without phonons nothing is absorbed between the two.", "The transition across r²SCAN+U's least direct gap is weak: its Kane energy 2|p|²/m is 0.02 eV, as a mean over polarisations (0.03 across c and 0.00 along c). No transition at that point up to 3.0 eV higher has a mean Kane energy of 1 eV. But absorption is strong just above that gap, so the transition across the least direct gap doesn't describe the edge.", "The polarisations' onsets lie close together: their spread, from where one reaches 1 per μm to where all do, is 0.01 eV.", "Up to 9 eV, the mean ε₂, smoothed by 0.1 eV, has peaks of 7.1 at 1.8 eV, 7.9 at 2.4 eV, 3.6 at 4.1 eV and 4.9 at 6.5 eV.", "Light of 589 nm lies above the direct gap, so the index there is the real part of a complex one, which we haven't tested and which can change fast with the wavelength. The mean index doesn't rise from 656 nm to 486, where it is 2.82 and 1.82, so it has no Abbe number.", "Sunlight (AM1.5G) offers 32.4 mA/cm² above the band gap of 1.41 eV, of which a film 500 nm thick on a mirror, with no reflection at its front, absorbs 24.7 by direct transitions. With only the radiative loss of a perfect absorber with that gap, a film's efficiency would be 25.2%. That is as uncertain as the absorption near the edge.", "The shift exceeds the gap that it corrects, so the strength of the absorption near the edge is uncertain. Where that absorption is strong, the index is uncertain too, even at long wavelengths. In a magnet one shift for all transitions is crude, and those within an ion's own shell, which colour many such crystals, are missing.", "The remaining notes are on the crystal's structure and ground state.", "The crystal's relaxation began in space group P1 with 10 atoms in the primitive cell, and ended within 0.03 Å of the higher symmetry of space group R3.", "Another structure of this formula, one from our own calculations in space group R3 too but with its atoms arranged differently, lies 12 meV per atom below the crystal."]}, "run_times": {"this_property": ["HSE06 single point with band energies (20 atoms, 32 k-points, bands at 4 k-points, spin-polarised): 60 s on 16 vCPUs (AMD EPYC).", "r²SCAN+U single point with independent-particle optics (20 atoms, 242 k-points, 121-point k-mesh for the optics, 178 bands, k·p interpolation between the k-points, spin-polarised): 60 s on 16 vCPUs (AMD EPYC).", "r²SCAN+U single point with independent-particle optics (20 atoms, 242 k-points, 1 k-point for the optics, 65 empty bands, spin-polarised): 42 s on 16 vCPUs (AMD EPYC).", "Together these used 43 vCPU-minutes."]}}